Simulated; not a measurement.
{"formula": "RhPt9Zn2", "space_group": "P4/mmm", "property": "Bader charges", "method": {"name": "r²SCAN, with Bader's analysis of the density", "program": "our DFT code", "known_error": "In our tests on over 100 crystals, our DFT code's and VASP's mean charges of an element differed by 0.01 e in the median, and by about 0.3 e at most, in perchlorates, where our DFT code's match a calculation with all the electrons."}, "notes": ["Sites are numbered by element in the order of the structure's list, and are given only where an element's atoms differ by 0.05 e or more.", "A Bader charge is not an oxidation state: in a salt it's usually smaller, and in an alloy it also counts how the atoms share the space.", "Our own script averages the atoms' charges, and gives any maximum of the density on a bond between two like atoms of a non-metal or metalloid to those atoms.", "Electrons between the atoms, as in an electride, count as an atom's unless the density has a maximum there.", "The values leave out spin–orbit coupling.", "The remaining notes are on the crystal's structure and ground state.", "The magnetic orders were compared without spin–orbit coupling, which is strong on Rh, and can change which is lowest.", "r²SCAN can give a metal moments that are too large, or that the real one lacks, and can choose the wrong order."], "caution": "The crystal's structure or ground state is in some doubt; see the notes after the results.", "values": {"mean_charges_e": {"Rh": 0.33, "Pt": -0.22, "Zn": 0.81}, "charges_of_unlike_sites_e": {"Pt1": -0.13, "Pt2": -0.27, "Pt3": -0.25, "Pt4": -0.19}, "mean_basin_volumes_Å3": {"Rh": 13.3, "Pt": 16.1, "Zn": 9.7}}, "structure": {"cell": {"a": 3.909, "c": 11.656}, "sites": [["Rh", "1a", 0, 0, 0], ["Pt", "1c", 0.5, 0.5, 0], ["Pt", "2e", 0, 0.5, 0.5], ["Pt", "2h", 0.5, 0.5, 0.3344], ["Pt", "4i", 0, 0.5, 0.168], ["Zn", "2g", 0, 0, 0.3352]], "relaxed_in": "r²SCAN", "starting_structure": "a calculated one from the Alexandria database"}, "ground_state": {"method": "r²SCAN", "program": "our DFT code", "energy_above_hull_meV_per_atom": 0, "magnetic_order": "antiferromagnetic", "kind_of_order_is_decided_in_this_method": false}, "notes_on_the_results": {"notes": ["The remaining notes are on the crystal's structure and ground state.", "The magnetic order is undecided, since the lowest states are too close to rank with confidence."]}, "run_times": {"this_property": ["Our DFT code, r²SCAN single point with Bader charges (24 atoms, 324 k-points, spin-polarised): 97 s on 16 vCPUs (AMD EPYC)."]}}